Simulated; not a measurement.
{"fragment": "MoH2", "formula": "MoH2", "face": "hexagonal MoSi₂(10-11)", "about": "Part of a network of reactions for the thermal atomic layer deposition of MoSi2 on itself. The slab was cut from the crystal at rev-vdW-DF2's lattice (a = 4.612, c = 6.600 Å), and is 6.8 Å thick, with its lowest 45% of atoms held and Si outermost. In rev-vdW-DF2 it had the lowest surface energy, by only 0.7%, of 24 endings of 6 low-index faces that aren't polar, each in its smallest cell, at chemical potentials midway between those of the film's equilibria with its two neighbouring solids. In rev-vdW-DF2's tests of this slab with Cl, CO and an adatom, a finer k-mesh than the energies' moved an energy of adsorption by up to 0.02 eV (1.5%), a wider cell (where the site was the same) by 0.02 eV (1.3%), and more held layers by 0.03 eV (2.0%), where the percentages are of those energies' mean size. The solid MoSi2 of a cycle's reactions is the usual form, against which this one's static energy is +0.028 eV an atom in rev-vdW-DF2. The film is taken to be this form of the crystal, though it may grow in another, or be amorphous.", "method": "Plane-wave PAW DFT. rev-vdW-DF2 made the structures and vibrations, from starts that learned potentials proposed, and r²SCAN+rVV10, optB88-vdW and RPBE are single points on those structures. optB88-vdW is close kin to rev-vdW-DF2, so their agreement shows little, and RPBE has no dispersion, so it binds large fragments too weakly. A star marks what is adsorbed. Each fragment is alone in its cell on a clean face, where a film that grows is crowded and rough. Energies are electronic, with no zero-point energy unless they say so. The slab is Mo18Si42, with its lowest 27 atoms held, in a cell of 1.07 nm² by 22.5 Å, with a dipole correction. Its k-mesh is 2×2 shifted for structures and 3×3 for energies, which are extrapolated from a Gaussian smearing of 0.2 eV. Each energy had a search for lower electronic states. rev-vdW-DF2's also tested for a magnet, and the other methods have spin only where it found one. Free molecules and solids were relaxed in rev-vdW-DF2 too, in cells and meshes of their own, and each method has one cutoff for them and the slab. Atoms count as bonded within 1.22 times the sum of their covalent radii plus 0.1 Å, and hollows of different stacking aren't told apart. Wavenumbers are with the slab held still, so by the reduced mass the stretch of a bond to one of its atoms is too low, by up to about half where that atom is much the lighter.", "search": "The learned potential PET-MAD relaxed 32 starts, which were made by docking it at random sites. It then tried 16 changes to the lowest. Another learned potential relaxed 96 more starts. DFT relaxed 5 of the proposed structures.", "known_errors": ["Against 9 binding energies of H, O and small molecules on Ru, Rh and Ir, derived from measurements, the mean absolute error was 0.33 eV (29% of the mean size) in rev-vdW-DF2, 0.49 (43%) in r²SCAN+rVV10, 0.33 (29%) in optB88-vdW and 0.29 (25%) in RPBE. In rev-vdW-DF2, all of them were too strong. RPBE's error is mostly that of NH₃ and two alkanes, which it binds too weakly or not at all. In rev-vdW-DF2, 7 differences between them of over 0.2 eV (0.61 on average) were 25% off, and 100% had the right sign. So rev-vdW-DF2 missed our pass mark (0.2 eV and 25%, with differences under 50% off and 85% right in sign). Trends between faces are barely tested. No measured case had a halogen, a precursor or a large ligand, or was on Mo or a compound.", "In all 26 whole reactions that were checked against tabulated enthalpies (of metal halides, carbonyls and RuO₄), all four methods put the way from the gaseous precursor to the film too far uphill, by a mean 1.6 to 1.9 eV a molecule (47% to 57% of the mean size). Their spread doesn't show this error, and how it's shared among the steps is unknown.", "A random 75 early fragments were searched again, about three times as hard and from another seed. In rev-vdW-DF2 that found a state over 0.1 eV lower (3% of a mean formation energy) in 6 of them, by at most 0.8 eV. The larger ones among them had had about 50 to 65 starts on PET-MAD, where later ones have 112."], "first_starts_that_became_something_else_on_PET-MAD": {"MoH* + H*": 4}, "formation_energy_eV": {"reaction": "Mo(solid) + H2(g) → MoH2*", "rev-vdW-DF2": 0.42, "r²SCAN+rVV10": 0.15, "optB88-vdW": 0.43, "RPBE": 0.58, "range": "0.43 eV, 109% of their mean size (0.28 eV without RPBE)", "signs": "agree"}, "in_rev-vdW-DF2": {"bonded": "Mo to 4 Mo and 3 Si; H to 1 Si; H to 1 Mo", "bonds_to_the_slab_Å": {"Mo1–Si(s)": [2.35, 2.39, 2.43], "Mo1–Mo(s)": [2.6, 2.86, 3.18, 3.43], "H2–Si(s)": [1.88], "H3–Mo(s)": [1.84]}, "own_bonds_Å": {"Mo1–H2": 1.81, "Mo1–H3": 1.91}, "bader_charge_e": -0.42, "bader_charges_e": {"Mo1": 0.34, "H2": -0.38, "H3": -0.38}, "work_function_eV": {"clean": 5.07, "with_it": 4.92}, "d_band_centre_of_the_bonded_atoms_when_clean_eV": -0.2, "largest_move_of_a_slab_atom_Å": 1.46, "wavenumbers_cm-1": "165 180 232 447 517 524 1133 1372 1552", "poses_and_their_eV_above_it_on_the_structures_mesh": [["Mo to 4 Mo and 3 Si; H to 1 Si; H to 1 Mo", 0.0], ["Mo to 4 Mo and 3 Si; H to 1 Mo (×2)", 0.04], ["Mo to 2 Mo and 4 Si; H to 1 Mo", 0.26], ["Mo to 1 Mo and 4 Si; H to 1 Si", 0.45]], "structure_Å": "Mo1 0.00 0.00 0.09; H2 0.44 -1.32 1.23; H3 0.41 1.83 0.42; Si(s) 0.14 0.07 -2.34; Mo(s) -1.82 1.74 -2.24; Mo(s) 2.58 -0.59 -1.68; Mo(s) 1.16 2.28 -1.20; Mo(s) -1.93 -1.19 -1.18; Si(s) 0.63 -2.21 -0.41; Si(s) -2.20 0.70 0.68"}, "doubts": ["Some of these results are doubtful; see the notes after them."], "notes_on_the_results": {"doubts": ["It moves an atom of the slab by 1.46 Å, so it doesn't simply lie on the face as that was cut.", "It has an atom of Mo sunk below the slab's outer ones, and lies 0.26 eV in rev-vdW-DF2 under its lowest pose without that. Sites under a face weren't sought, so another face's or fragment's may have been missed."]}, "run_times": ["a search for a fragment's poses with the learned potential PET-MAD (63 atoms): 327 s on 16 vCPUs (Intel Xeon).", "relaxations with a learned potential, and not DFT (63 atoms): 13 s on one shared H100.", "rev-vdW-DF2 relaxation of a slab, 6 runs (60 to 63 atoms): 35 to 227 s each on 16 vCPUs (AMD EPYC, Intel Xeon).", "rev-vdW-DF2 single point on a slab, with a search for lower electronic states, 3 runs (60 to 63 atoms): 17 to 202 s each on 16 vCPUs (AMD EPYC, Intel Xeon).", "r²SCAN+rVV10 single point on a slab, with a search for lower electronic states, 2 runs (60 to 63 atoms): 56 to 61 s each on 16 vCPUs (AMD EPYC).", "optB88-vdW single point on a slab, with a search for lower electronic states, 2 runs (60 to 63 atoms): 77 to 101 s each on 16 vCPUs (Intel Xeon).", "RPBE single point on a slab, with a search for lower electronic states, 2 runs (60 to 63 atoms): 14 to 34 s each on 16 vCPUs (AMD EPYC, Intel Xeon).", "rev-vdW-DF2 force constants of an adsorbate by finite differences in the DFT code (63 atoms): 421 s on 16 vCPUs (Intel Xeon)."]}